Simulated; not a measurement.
{"formula": "KGa(PO4)F", "space_group": "Pna2_1", "property": "relaxed structure and formation energy", "method": {"name": "r²SCAN", "program": "dft", "known_error": "On oxides and halides in our tests, it missed measured formation enthalpies by 0.07 eV per atom and volumes by 1% on average. Its competing phases and elements may have used any of our builds. Put on one zero, their energies agreed within 0.13 meV per atom in nine of ten, but about one magnetic run in fifty ended in another state."}, "notes": ["A learned potential took the relaxation's first steps, and DFT finished it. No distortion of lower symmetry was looked for, except any that an order of spins or orbitals brings, so the crystal may be unstable against one.", "The hull is built from a list of measured and predicted phases of these elements, in the same method. Most of those were relaxed by a learned potential and then loosely by DFT, which in a few left the potential's cell as it was.", "A label such as K1 counts that element's sites, in the structure's order.", "Our list of phases has no other structure of this formula, so none was compared.", "The gap in r²SCAN is typically 20 to 30% too narrow, by our tests."], "structure": {"cell": {"a": 12.714, "b": 6.302, "c": 10.464}, "sites": [["K", "4a", 0.1044, 0.1927, 0], ["K", "4a", 0.1209, 0.7744, 0.2562], ["Ga", "4a", 0.1121, 0.495, 0.5546], ["Ga", "4a", 0.2468, 0.7518, 0.8051], ["P", "4a", -0.0002, 0.328, 0.3043], ["P", "4a", 0.1841, 0.0003, 0.5529], ["O", "4a", 0.0112, 0.5312, 0.6845], ["O", "4a", 0.0134, 0.4826, 0.4173], ["O", "4a", 0.0968, 0.8141, 0.8236], ["O", "4a", 0.0987, 0.1904, 0.2874], ["O", "4a", 0.1139, 0.8071, 0.5241], ["O", "4a", 0.1144, 0.1927, 0.5813], ["O", "4a", 0.2417, 0.4514, 0.1662], ["O", "4a", 0.2428, 0.5406, 0.9369], ["F", "4a", 0.2263, 0.48, 0.4258], ["F", "4a", 0.229, 0.5277, 0.6756]], "relaxed_in": "r²SCAN", "before_relaxation": {"source": "a calculated one from the Materials Project", "space_group": "Pna2_1", "cell": {"a": 12.915, "b": 6.381, "c": 10.595}, "sites": [["K", "4a", 0.1043, 0.1953, 0], ["K", "4a", 0.1203, 0.7754, 0.2564], ["Ga", "4a", 0.1118, 0.4947, 0.5575], ["Ga", "4a", 0.2461, 0.7521, 0.8083], ["P", "4a", 0.0002, 0.3288, 0.3068], ["P", "4a", 0.1831, 0.0007, 0.5559], ["O", "4a", 0.0114, 0.5302, 0.6876], ["O", "4a", 0.0145, 0.4839, 0.4189], ["O", "4a", 0.0957, 0.8122, 0.8274], ["O", "4a", 0.0982, 0.1915, 0.2889], ["O", "4a", 0.1134, 0.8085, 0.5265], ["O", "4a", 0.1136, 0.1919, 0.5845], ["O", "4a", 0.2431, 0.4518, 0.1689], ["O", "4a", 0.2437, 0.5419, 0.9409], ["F", "4a", 0.2275, 0.4821, 0.4287], ["F", "4a", 0.2292, 0.5258, 0.6792]]}}, "values": {"formation_energy_eV_per_atom": -2.551, "energy_above_hull_meV_per_atom": 0, "cohesive_energy_eV_per_atom": 4.97, "band_gap_eV": 5.26, "gap_is_direct": true, "least_direct_gap_eV": 5.26, "density_g_per_cm3": 3.53, "volume_Å3_per_atom": 13.1, "magnetic_order": "none", "dimensions_of_bonding": 3, "is_polar": true, "nearest_neighbours_Å": {"P–O": 1.53, "Ga–O": 1.88, "Ga–F": 1.94, "K–F": 2.63}, "neighbours": {"K1": "2 F at 2.65 and 2.99 Å and 7 O at 2.68 to 3.02 Å", "K2": "2 F at 2.63 and 2.90 Å, 7 O (6 at 2.66 to 3.07 and 1 at 3.51 Å) and 2 Ga at 3.48 and 3.59 Å [1 more O at 3.71 Å]", "Ga1": "4 O at 1.88 to 1.99 Å and 2 F at 1.96 and 1.98 Å [GaO₄F₂ octahedron, angles 84 to 96°]", "Ga2": "4 O at 1.92 to 2.01 Å and 2 F at 1.94 and 1.97 Å [GaO₄F₂ octahedron, angles 85 to 96°]", "P1 and P2": "4 O at 1.53 to 1.55 Å", "O1 and O4": "1 P at 1.54 Å, 1 Ga at 1.88 to 2.01 Å (P–O–Ga 133 to 136°) and 2 K (1 at 2.66 and 1 at 2.99 to 3.01 Å)", "O2, O5, O7 and O8": "1 P at 1.54 to 1.55 Å, 1 Ga at 1.91 to 1.99 Å (P–O–Ga 131 to 139°) and 2 K at 2.68 to 3.07 Å", "O3": "1 P at 1.53 Å, 1 Ga at 1.96 Å (P–O–Ga 131°) and 1 K at 3.02 Å", "O6": "1 P at 1.53 Å, 1 Ga at 1.93 Å (P–O–Ga 140°) and 1 K at 3.51 Å", "F1": "2 Ga at 1.94 and 1.98 Å (127° apart) and 2 K at 2.65 and 2.90 Å", "F2": "2 Ga at 1.96 and 1.97 Å (127° apart) and 2 K at 2.63 and 2.99 Å"}, "shortest_distances_of_other_pairs_Å": {"K–P": 3.25, "K–Ga": 3.43, "Ga–Ga": 3.52, "K–K": 3.77}, "lowest_mixture_of_other_formulas": [{"formula": "KGaP2O7", "space_group": "P2_1/c", "share_of_atoms": 0.55, "formation_energy_eV_per_atom": -2.412, "structure_is_from": "the Materials Project"}, {"formula": "K2GaF5", "space_group": "C2/m", "share_of_atoms": 0.2, "formation_energy_eV_per_atom": -3.066, "structure_is_by_analogy": true}, {"formula": "K3Ga2(PO4)3", "space_group": "Pna2_1", "share_of_atoms": 0.167, "formation_energy_eV_per_atom": -2.4, "structure_is_from": "the Materials Project"}, {"formula": "Ga2O3", "space_group": "C2/m", "share_of_atoms": 0.083, "formation_energy_eV_per_atom": -2.087, "structure_is_from": "the Materials Project"}], "energy_above_that_mixture_meV_per_atom": -37}, "notes_on_the_results": {"notes": ["Through its 4 O and 2 F, each Ga shares corners with 2 Ga (Ga–F–Ga 127°) and 4 P. Through its 4 O, each P shares corners with 4 Ga. That count leaves out K.", "The formation energy is relative to bcc K, α-Ga, black P (measured enthalpies usually start from red P or else from white P, which lies higher), O₂ molecules and F₂ molecules.", "The relaxed crystal is itself among the listed phases, one from the Materials Project, and the Materials Project or the COD lists a sample in its space group.", "No moments survive from a start with parallel spins.", "The band gap is direct, at Γ."]}, "run_times": {"relaxation_and_ground_state": ["The learned potential PET-MAD, first guess at the structure, which DFT may not use (64 atoms): 25 s on 4 vCPUs (Intel Xeon).", "r²SCAN single point, 2 runs (64 atoms): 26 s (12 k-points, spin-polarised) and 38 s (54 k-points) on 16 vCPUs (AMD EPYC).", "r²SCAN relaxation (64 atoms, 12 k-points, 5 steps): 25 s on 16 vCPUs (AMD EPYC).", "r²SCAN single point with band energies, 2 runs (64 atoms, 12 k-points): 26 s (bands at 11 k-points) and 47 s (bands at 39 k-points) on 16 vCPUs (AMD EPYC).", "Together these used 45 vCPU-minutes."]}}